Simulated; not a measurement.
{"material": "amorphous SiO₂/largely crystalline HfO₂ with an oxide layer of Ac", "family": "dipole layers between amorphous silica and largely crystalline hafnia", "design": {"dopant": "Ac", "codopant": null, "share": 50}, "added_cations_1e14_per_cm2": {"Ac": 7.26}, "method": "Learned potentials made this structure. NEP89 quenched the two films, and PET-MAD relaxed them, and then, with every mass set to 25 u, melted the middle of the stack at 5000 K, held it at 3200 K for 4.5 ps, cooled it to 1400 K in 9 ps and then to 100 K, and relaxed it. r²SCAN at 500 eV (PAW, Γ point, dipole correction) then relaxed it for up to 12 steps, towards 0.12 eV/Å. Atoms tagged 0 stayed where the potentials put them, and those tagged 2 moved as one body. The undoped stacks' and crystalline oxides' values were calculated beforehand in the DFT code, with the same PAW files. A threshold shift is the vacuum step of a blank, which is the same stack with a layer of HfO₂, less this stack's.", "check_against_measurements": "This method missed its check: for six elements, differences between mean shifts were 0.32 V off, where 0.25 was allowed and predicting no change gives 0.44. That supports a large change's direction, and not its size. The other quantities are unchecked. No measured shift was compared for Ac.", "limits": "There is no silicon channel, gate metal or fixed charge, and the layer was put at the interface by hand. The potentials have no explicit long-range electrostatics. PET-MAD's energies favour large dipoles more than r²SCAN's do, so it probably exaggerates differences between layers. The slab's free faces can set its gap. The melt's height is fixed by an assumed volume for each oxide, which the added thickness mostly repeats.", "note": "This is one small glass. Its step scatters from glass to glass by 0.6 to 1.2 V, depending on the layer, so only the mean of many is a prediction. A state's shares are as the DFT code divides it among the atoms, and another division would give other shares.", "zero_of_the_shifts": "The blank only adds HfO₂ to HfO₂, which should shift nothing, yet its vacuum step lies 0.26 ± 0.05 V from that of the stack with no layer, for an unknown cause. So the zero of these shifts is unsure by about that much, and those from the blank were mostly more negative than the measured ones.", "threshold_shift_of_all_cells_V": {"mean": -0.705, "standard_error": 0.076, "cells": 128, "mean_from_the_stack_with_no_layer": -0.44}, "r2SCAN": {"vacuum_step_hafnia_less_silica_eV": -0.807, "slab_gap_eV": 2.112, "highest_filled_state_shares": {"O": 0.94, "Si": 0.06, "Hf": 0.0, "Ac": 0.0}, "lowest_empty_state_shares": {"O": 0.53, "Si": 0.45, "Hf": 0.0, "Ac": 0.03}, "threshold_shift_V": -0.782, "largest_force_left_eV_per_angstrom": 0.076, "dopants": {"Ac": {"effective_coordination_number": 5.76, "oxygen_bond_angstrom": 2.54, "share_of_its_oxygens_on_Si": 0.48, "share_of_its_oxygens_on_Hf": 0.52}}, "Si_O_Si_bridges": 42, "oxygens_on_one_Si": 11, "O_O_bonds": 0}, "structure_from_the_learned_potentials": {"cell_angstrom": [10.5, 10.5, 30.0], "elements": "O Si O O Si O O O O O O O Si Si O O Si Si O O Si O O O O O O Si Si O Si Si O Si Si Si O Si O O O Si Si O O O O O Si Si O O Si Si O O O O O O Si O O O O Si O O O O Si O O O O Hf O O Hf O O O O O O O Hf O O O O O O Hf O O O O Hf O O O Hf Hf O O Hf Hf O O O O O O O O Hf O Hf O Hf Hf O Hf O Hf O Hf O Hf Hf O Hf O O Hf O Hf Hf O O Hf O Hf O Ac Ac O Ac O Ac O O Ac O Ac Ac O O O O Ac O O", "tags": "11101010001001110000010010011111101100010101111100010010000101001011001012222211221111222121212211221211112221111112122212222121211121212221121111111111111111111111", "positions_angstrom": [[2.551, 5.868, 10.187], [3.323, 6.865, 14.369], [0.288, 2.162, 11.751], [10.174, 3.996, 5.338], [5.346, 3.074, 11.278], [6.128, 1.006, 5.816], [5.372, 1.768, 10.24], [4.032, 7.667, 8.439], [0.287, 7.834, 7.654], [8.171, 8.088, 8.004], [4.45, 2.574, 12.551], [9.475, 1.37, 5.729], [5.433, 10.312, 6.71], [3.222, 4.423, 9.652], [9.933, 8.511, 9.928], [9.196, 1.186, 15.547], [9.619, 8.668, 8.404], [2.504, 10.096, 6.972], [2.319, 4.42, 5.716], [2.261, 8.677, 6.17], [0.765, 8.012, 6.109], [7.024, 7.067, 10.134], [1.303, 0.606, 6.599], [10.314, 9.224, 5.499], [8.746, 7.747, 12.137], [5.412, 8.695, 6.393], [7.575, 3.194, 5.64], [1.903, 6.151, 11.67], [5.891, 8.472, 13.988], [4.629, 4.288, 10.449], [7.222, 7.268, 11.729], [0.803, 0.68, 12.274], [10.207, 4.123, 9.946], [4.936, 7.294, 7.135], [7.257, 4.457, 13.14], [0.776, 3.504, 10.991], [6.409, 2.52, 7.942], [6.594, 1.3, 9.004], [6.242, 6.45, 7.582], [2.179, 3.28, 10.171], [8.523, 5.543, 8.562], [10.09, 8.38, 11.481], [10.264, 0.127, 6.383], [7.835, 0.992, 9.861], [2.187, 0.378, 11.587], [0.804, 7.352, 11.767], [6.868, 5.972, 12.59], [6.227, 8.439, 12.348], [9.132, 2.937, 6.046], [0.816, 5.0, 5.97], [6.099, 10.469, 8.193], [3.588, 8.665, 10.857], [6.217, 2.586, 6.317], [9.75, 4.507, 8.436], [2.992, 6.54, 12.78], [9.269, 3.171, 7.651], [0.504, 5.069, 7.568], [4.152, 6.164, 6.259], [0.719, 6.55, 5.406], [4.957, 7.19, 14.419], [3.755, 4.588, 6.489], [6.364, 4.174, 14.484], [2.544, 9.824, 8.564], [3.454, 4.271, 8.053], [10.243, 9.864, 12.102], [7.463, 6.754, 8.575], [6.794, 3.513, 11.873], [0.833, 0.571, 13.879], [3.888, 0.28, 6.569], [4.923, 3.544, 5.991], [3.315, 8.693, 9.364], [9.679, 10.195, 7.846], [1.412, 4.136, 20.043], [2.808, 2.383, 22.642], [0.082, 2.375, 22.837], [4.212, 7.624, 23.132], [2.84, 0.626, 24.593], [8.092, 0.627, 24.593], [10.335, 4.083, 18.317], [9.418, 9.521, 18.818], [0.076, 5.871, 22.841], [8.086, 4.126, 24.608], [3.945, 4.129, 20.983], [6.915, 0.354, 20.274], [3.792, 5.871, 18.963], [5.568, 7.552, 17.329], [9.459, 4.122, 23.132], [2.836, 4.123, 24.603], [0.402, 0.62, 24.652], [1.592, 7.528, 20.209], [2.8, 5.869, 22.645], [6.397, 5.534, 19.501], [8.05, 5.869, 22.647], [8.156, 6.013, 20.481], [8.059, 2.385, 22.647], [0.083, 9.37, 22.833], [9.324, 0.644, 21.044], [4.44, 9.37, 19.146], [1.55, 2.374, 24.224], [8.089, 7.622, 24.598], [4.004, 7.595, 20.985], [5.648, 7.629, 24.662], [5.27, 7.4, 19.25], [0.956, 1.524, 15.669], [3.805, 2.391, 18.96], [8.87, 4.084, 20.9], [4.212, 4.126, 23.132], [6.801, 2.377, 24.229], [5.329, 9.374, 22.84], [1.911, 9.574, 18.59], [8.776, 4.507, 13.625], [9.315, 7.619, 21.054], [5.658, 0.698, 17.373], [9.384, 5.851, 18.945], [9.132, 2.117, 18.782], [0.398, 7.623, 24.657], [4.989, 4.139, 18.941], [5.652, 0.626, 24.655], [9.464, 7.62, 23.129], [5.645, 4.126, 24.661], [8.342, 9.372, 20.515], [4.218, 0.628, 23.128], [2.837, 7.622, 24.599], [6.796, 5.875, 24.232], [5.333, 2.378, 22.839], [8.097, 2.202, 20.509], [5.326, 5.877, 22.846], [2.76, 9.324, 20.41], [2.807, 9.373, 22.644], [2.559, 5.833, 20.565], [0.307, 0.501, 18.594], [1.421, 0.842, 20.27], [1.549, 9.37, 24.224], [7.235, 8.319, 14.831], [8.059, 9.373, 22.645], [2.564, 2.457, 20.558], [0.395, 4.121, 24.658], [9.469, 0.622, 23.127], [6.799, 9.374, 24.226], [3.923, 0.663, 20.971], [6.405, 2.699, 19.442], [1.545, 5.87, 24.228], [7.006, 7.895, 20.081], [5.252, 0.847, 19.3], [8.968, 4.214, 16.776], [9.484, 9.418, 14.816], [4.402, 0.149, 12.014], [0.839, 2.26, 17.622], [0.391, 7.58, 17.94], [5.07, 9.832, 14.244], [3.925, 3.336, 14.977], [9.572, 7.25, 15.906], [3.02, 5.486, 15.112], [7.064, 6.129, 16.147], [0.521, 10.138, 16.637], [0.211, 5.187, 14.861], [3.781, 9.654, 16.524], [2.967, 1.207, 15.747], [1.125, 4.743, 12.076], [1.436, 3.236, 14.835], [0.957, 5.263, 17.288], [7.542, 2.281, 16.694], [2.508, 8.079, 15.029], [5.479, 4.081, 17.041]]}, "structure_after_r2SCAN": {"cell_angstrom": [10.5, 10.5, 30.0], "elements": "O Si O O Si O O O O O O O Si Si O O Si Si O O Si O O O O O O Si Si O Si Si O Si Si Si O Si O O O Si Si O O O O O Si Si O O Si Si O O O O O O Si O O O O Si O O O O Si O O O O Hf O O Hf O O O O O O O Hf O O O O O O Hf O O O O Hf O O O Hf Hf O O Hf Hf O O O O O O O O Hf O Hf O Hf Hf O Hf O Hf O Hf O Hf Hf O Hf O O Hf O Hf Hf O O Hf O Hf O Ac Ac O Ac O Ac O O Ac O Ac Ac O O O O Ac O O", "tags": "11101010001001110000010010011111101100010101111100010010000101001011001012222211221111222121212211221211112221111112122212222121211121212221121111111111111111111111", "positions_angstrom": [[2.539, 5.868, 10.158], [3.327, 6.81, 14.353], [0.264, 2.156, 11.726], [10.174, 3.996, 5.338], [5.383, 3.064, 11.245], [6.128, 1.006, 5.816], [5.412, 1.758, 10.205], [4.032, 7.667, 8.439], [0.287, 7.834, 7.654], [8.171, 8.088, 8.004], [4.53, 2.534, 12.521], [9.475, 1.37, 5.729], [5.433, 10.312, 6.71], [3.207, 4.416, 9.652], [9.978, 8.483, 9.907], [9.304, 1.151, 15.457], [9.619, 8.668, 8.404], [2.504, 10.096, 6.972], [2.319, 4.42, 5.716], [2.261, 8.677, 6.17], [0.765, 8.012, 6.109], [7.004, 7.038, 10.12], [1.303, 0.606, 6.599], [10.314, 9.224, 5.499], [8.713, 7.761, 12.088], [5.412, 8.695, 6.393], [7.575, 3.194, 5.64], [1.899, 6.148, 11.649], [5.886, 8.491, 13.928], [4.615, 4.264, 10.437], [7.192, 7.25, 11.716], [0.807, 0.667, 12.205], [10.193, 4.13, 9.94], [4.936, 7.294, 7.135], [7.354, 4.43, 13.049], [0.764, 3.495, 10.978], [6.409, 2.52, 7.942], [6.594, 1.3, 9.004], [6.242, 6.45, 7.582], [2.152, 3.274, 10.129], [8.523, 5.543, 8.562], [10.075, 8.369, 11.464], [10.264, 0.127, 6.383], [7.898, 1.021, 9.773], [2.139, 0.381, 11.419], [0.776, 7.328, 11.765], [6.861, 5.966, 12.605], [6.176, 8.419, 12.281], [9.132, 2.937, 6.046], [0.816, 5.0, 5.97], [6.099, 10.469, 8.193], [3.476, 8.581, 10.863], [6.217, 2.586, 6.317], [9.75, 4.507, 8.436], [2.982, 6.531, 12.756], [9.269, 3.171, 7.651], [0.504, 5.069, 7.568], [4.152, 6.164, 6.259], [0.719, 6.55, 5.406], [4.933, 7.237, 14.392], [3.755, 4.588, 6.489], [6.534, 4.056, 14.416], [2.544, 9.824, 8.564], [3.454, 4.271, 8.053], [10.226, 9.858, 12.062], [7.463, 6.754, 8.575], [6.845, 3.538, 11.759], [0.931, 0.523, 13.799], [3.888, 0.28, 6.569], [4.923, 3.544, 5.991], [3.236, 8.638, 9.366], [9.679, 10.195, 7.846], [1.491, 4.067, 19.986], [2.86, 2.305, 22.564], [0.135, 2.297, 22.759], [4.264, 7.546, 23.054], [2.893, 0.548, 24.515], [8.144, 0.549, 24.515], [10.427, 4.027, 18.195], [9.503, 9.459, 18.764], [0.128, 5.793, 22.763], [8.138, 4.048, 24.53], [4.016, 4.057, 20.925], [7.006, 0.277, 20.191], [3.88, 5.791, 18.887], [5.656, 7.498, 17.274], [9.511, 4.044, 23.054], [2.888, 4.045, 24.525], [0.454, 0.542, 24.574], [1.682, 7.453, 20.144], [2.852, 5.791, 22.567], [6.463, 5.461, 19.481], [8.102, 5.791, 22.569], [8.242, 5.938, 20.387], [8.111, 2.307, 22.569], [0.135, 9.292, 22.755], [9.398, 0.57, 20.983], [4.52, 9.293, 19.09], [1.602, 2.296, 24.146], [8.141, 7.544, 24.52], [4.092, 7.512, 20.925], [5.7, 7.551, 24.584], [5.354, 7.323, 19.172], [1.02, 1.493, 15.595], [3.889, 2.329, 18.894], [8.952, 4.008, 20.853], [4.264, 4.048, 23.054], [6.853, 2.299, 24.151], [5.381, 9.296, 22.762], [2.0, 9.517, 18.534], [8.897, 4.541, 13.404], [9.387, 7.542, 20.988], [5.718, 0.642, 17.316], [9.428, 5.764, 18.844], [9.206, 2.05, 18.698], [0.45, 7.545, 24.579], [5.085, 4.069, 18.884], [5.704, 0.548, 24.577], [9.516, 7.542, 23.051], [5.697, 4.048, 24.583], [8.418, 9.295, 20.428], [4.27, 0.549, 23.05], [2.889, 7.544, 24.522], [6.848, 5.797, 24.154], [5.386, 2.3, 22.761], [8.186, 2.127, 20.413], [5.378, 5.799, 22.768], [2.845, 9.254, 20.329], [2.859, 9.295, 22.566], [2.64, 5.755, 20.472], [0.383, 0.454, 18.506], [1.495, 0.781, 20.204], [1.601, 9.292, 24.146], [7.255, 8.359, 14.727], [8.111, 9.295, 22.567], [2.632, 2.388, 20.467], [0.447, 4.043, 24.58], [9.521, 0.544, 23.049], [6.851, 9.296, 24.148], [4.005, 0.595, 20.909], [6.477, 2.627, 19.407], [1.597, 5.792, 24.15], [7.111, 7.822, 19.962], [5.338, 0.782, 19.226], [9.116, 4.139, 16.64], [9.563, 9.385, 14.735], [4.353, 0.128, 11.95], [0.938, 2.208, 17.577], [0.472, 7.547, 17.854], [5.067, 9.853, 14.168], [4.034, 3.252, 14.982], [9.55, 7.184, 15.854], [3.119, 5.398, 15.045], [7.203, 6.127, 16.022], [0.6, 10.097, 16.6], [0.306, 5.16, 14.788], [3.826, 9.564, 16.476], [3.009, 1.128, 15.702], [1.143, 4.73, 12.041], [1.506, 3.184, 14.773], [1.075, 5.224, 17.248], [7.591, 2.263, 16.566], [2.422, 7.94, 15.052], [5.597, 4.022, 17.002]]}, "run_times": ["melt and quench of 2 cells with the learned potential PET-MAD, 64 runs (164 atoms): 2,915 to 5,634 s each on 4 vCPUs (AMD EPYC, Intel Xeon).", "r²SCAN relaxation, 128 runs (164 atoms): 361 to 2,056 s each on 16 vCPUs (AMD EPYC, Intel Xeon).", "HSE06 single point, 4 runs (164 atoms): 862 to 1,192 s each on 16 vCPUs (AMD EPYC)."]}